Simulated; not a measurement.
{"formula": "In7IrTaO8", "space_group": "F-43m", "property": "magnetic ground state among collinear orders", "method": {"name": "r²SCAN", "program": "dft", "known_error": "On insulators without a U in our tests, it told rightly whether a magnet has a net moment or is an antiferromagnet in 124 of 135, missed measured ordered moments by 0.4 μB on average, and gave an order to 9 of 22 that really have none. Its competing phases and elements may have used any of our builds. Put on one zero, their energies agreed within 0.13 meV per atom in nine of ten, but about one magnetic run in fifty ended in another state."}, "notes": ["The moments are spins alone, and a site's is that within a sphere whose radius is about 0.4 of its atom's shortest bond.", "A label such as In1 counts that element's sites, in the structure's order.", "The values leave out spin–orbit coupling.", "The gap of an oxide of Zn, Cd, In or tetravalent Sn in r²SCAN is often half the real one."], "caution": "Some of these results are doubtful; see the notes after them.", "structure": {"cell": {"a": 10.354}, "sites": [["In", "4a", 0, 0, 0], ["In", "24g", 0.5022, 0.25, 0.25], ["Ir", "4c", 0.25, 0.25, 0.25], ["Ta", "4b", 0.5, 0.5, 0.5], ["O", "16e", 0.603, 0.603, 0.603], ["O", "16e", 0.8713, 0.8713, 0.8713]], "relaxed_in": "r²SCAN", "starting_structure": "a calculated one from the Open Quantum Materials Database"}, "values": {"magnetic_order": "antiferromagnetic", "kind_of_order_is_decided_in_this_method": true, "net_moment_μB_per_formula_unit": 0.0, "site_moments_μB": {"In1": [0.13, -0.13], "O2": [0.07, -0.07]}, "list_of_orders": [{"order": "the ground state's order (spins opposed in 2/3 of the O2–O2 pairs at 3.55 Å)", "energy_meV_per_magnetic_atom": -3.1}, {"order": "spins opposed in half of the O2–O2 pairs at 3.55 Å", "energy_meV_per_magnetic_atom": -2.1}, {"order": "parallel spins", "energy_meV_per_magnetic_atom": 0}]}, "ground_state": {"method": "r²SCAN", "program": "dft", "energy_above_hull_meV_per_atom": 57}, "notes_on_the_results": {"notes": ["By their coarse meshes of k-points, the list's energies can be several meV off.", "Spins are parallel out to 2.31 Å, and opposed in 2/3 of the O2–O2 pairs at 3.55 Å and in none at 3.77 Å. Each spin is spread over several atoms or lies between them. The spin density's absolute value adds up to 0.88 μB per formula unit, and the moments within atomic spheres, without their signs, to 0.43. The state that counts as parallel spins has a net moment of 0.65 μB per formula unit.", "This is the lowest state found from seven collinear starts. The list's distances and energies, per magnetic atom, are from rougher runs with fewer k-points, on the structure relaxed from parallel spins. With the full k-points, and relaxed only where that promised a gain, this state lies 3.6 meV per magnetic atom below parallel spins. Relaxing this order promised next to no gain, so its structure is the one to which the parallel start relaxed. The list leaves out the starts that lost their opposed spins, or that were compared only on other k-points. The atoms that count as magnetic here are 1/7 of the In and half of the O."]}}